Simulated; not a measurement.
{"material": "NbGa₃ on AlGaN₂(0001)", "family": "contacts to nitride semiconductors", "design": {"semiconductor": "AlGaN2", "face": "(0001)", "contact": "NbGa3"}, "name": "NbGa₃ on AlGaN₂(0001)", "semiconductor": "AlGaN2", "semiconductor_face": "(0001)", "contact": "NbGa3", "contact_structure": "relaxed from COD 8107412", "contact_space_group": "I4/mmm", "spin": "none, so any magnetic order is left out", "terminating_element": null, "segregated_element": null, "method": "Periodic cells of alternating semiconductor and contact, each with two interfaces and its own orientation of the contact, which takes the strain. The learned potential PET-MAD chose each cell's endings and arrangement. Our DFT code then relaxed all but the semiconductor's middle in r²SCAN (PAW, 480 eV). A barrier joins r²SCAN's Fermi level to the bulk's HSE06 band edges through the electrostatic potential in that middle, with spin–orbit coupling in the valence edge. It is the named face's, and the interface energy is the mean of that face's and the opposite one's. The interface energy is against the bulk semiconductor and the strained contact, whose strain energy is the learned potential's, at the chemical potentials given, which are in the middle of any range that is left free, and against the pure element for any added atoms. That with no reservoir has each cell at the potentials that favour it least, of those that the two crystals allow with the difference between the two mixed elements held as given. A relaxation has settled once its forces are under 0.12 eV/Å and the next step promises under 0.03 eV, or once they are under 0.35 eV/Å and two steps have gained under 0.03 eV.", "check_against_measurements": {"summary": "This method failed its comparison with measurements on such contacts. Against published electron barriers of 13 contacts on GaN and AlN, it was 1.16 eV off (root mean square), though studies of n-type and p-type layers differ by more than that among themselves. Within one study, the difference between two contacts was 1.00 eV off, which is worse than the 0.42 eV of predicting none. AlGaN₂, BN, most compounds and interface energies are unchecked. That comparison came before the search was made to favour stoichiometric faces, and a rerun of most of its cases was still worse than predicting none. The calculated gaps of GaN and AlN are 3.15 and 5.61 eV, against a measured 3.43 (Liu et al., MRS Proceedings) and 6.02 (Physical Review B 82, 075208, 2010). So these values are this method's, and aren't known to be a real contact's.", "properties": {}}, "notes": ["with one cell, the barrier is that of the arrangement found, and another search could give a different one", "across this face the ordered alloy is a stack of pure planes, and each face is tried with only three of its four endings, so which parent compound's layer the contact meets, and a surplus of up to a plane, needn't be a preference", "on this polar face the barrier is rough, as the potential's slope in the semiconductor's middle is followed in a straight line to the face", "every interface is clean and at 0 K; the search lets the outer 3 to 4 Å of each crystal mix, which for a reactive metal can take up most or all of the contact, as that may be only 11 Å thick", "the search is short and can miss the lowest arrangement, and the barriers have no image lowering or band bending", "the k-mesh is shifted to leave out the zone's centre, so states at a band's very edge aren't sampled; a negative barrier means that the Fermi level lies in the band, and its size is rough", "VASP supplied the band edges' small steps from the k-mesh to the true extrema, and the spin–orbit shift", "the two mixed elements' chemical potentials differ as the energies of formation of AlN and GaN do, or as nearly as the contact allows", "in choosing the cells, any more or less N than a stoichiometric face has was priced at whichever end of the semiconductor's range of chemical potentials favours it least", "AlGaN₂ is an ordered crystal, which stands for the alloy with equal parts", "the search could add or remove outer atoms, so the element that meets the contact needn't be the one that usually ends this face"], "electron_barrier_eV": 2.18, "hole_barrier_eV": 2.0, "hse06_band_gap_eV": 4.18, "interface_energy_J_per_m2": 1.29, "interface_energy_with_no_reservoir_J_per_m2": 1.51, "values_are": "means over the cells", "cells_without_a_result": 0, "barrier_standard_error_eV": 0.27, "barrier_standard_error_is": "from the 0.27 eV by which such a contact's cells usually scatter", "chemical_potentials_against_the_elements_eV": {"Al": -2.19, "Ga": -0.23, "N": -1.06, "Nb": -0.69}, "cells": [{"contact_face": "(001)", "contact_strains_percent": [1.6, -2.2], "area_angstrom2": 42.8, "formula": "Al20Ga57N45Nb9", "electron_barrier_eV": 2.18, "hole_barrier_eV": 2.0, "interface_energy_J_per_m2": 1.29, "rough_electron_barrier_at_the_opposite_face_eV": 1.11, "k_mesh": [6, 4, 1], "largest_force_eV_per_angstrom": 0.133, "relaxation_settled": true, "thickest_mixed_layer_angstrom": 0.0, "contact_atoms": 41, "contact_atoms_over_3.6_angstrom_from_the_semiconductors": 30, "structure_from_the_learned_potential": {"lattice_angstrom": [[0.0, 5.448, 0.0], [-7.864, -2.724, 0.0], [0.779, -1.089, 38.505]], "species": ["Ga", "Ga", "Ga", "Nb", "Nb", "Nb", "Ga", "Ga", "Ga", "Ga", "Ga", "N", "N", "N", "N", "N", "Ga", "Ga", "Ga", "Ga", "Ga", "N", "N", "N", "N", "N", "Al", "Al", "Al", "Al", "Al", "N", "N", "N", "N", "N", "Ga", "Ga", "Ga", "Ga", "Ga", "N", "N", "N", "N", "N", "Al", "Al", "Al", "Al", "Al", "N", "N", "N", "N", "N", "Ga", "Ga", "Ga", "Ga", "Ga", "N", "N", "N", "N", "N", "Al", "Al", "Al", "Al", "Al", "N", "N", "N", "N", "N", "Ga", "Ga", "Ga", "Ga", "Ga", "N", "N", "N", "N", "N", "Al", "Al", "Al", "Al", "Al", "N", "N", "N", "N", "N", "Ga", "Ga", "Ga", "Ga", "Ga", "Ga", "Ga", "Ga", "Ga", "Ga", "Ga", "Nb", "Nb", "Ga", "Ga", "Ga", "Nb", "Ga", "Ga", "Ga", "Ga", "Ga", "Ga", "Nb", "Nb", "Nb", "Ga", "Ga", "Ga", "Ga", "Ga", "Ga", "Ga", "Ga", "Ga"], "cartesian_positions_angstrom": [[-2.357, 1.378, -14.603], [-5.019, -1.468, -14.508], [-7.552, 1.485, -14.477], [-7.63, -1.231, -14.548], [-4.945, 1.244, -14.541], [-2.353, 4.101, -14.502], [-6.29, -0.02, -12.511], [-0.436, 0.097, -12.436], [-4.31, 2.676, -12.438], [-1.316, 2.743, -12.464], [-3.4, 0.018, -12.464], [-0.045, 5.441, -10.543], [-4.679, 2.74, -10.537], [-6.293, -0.01, -10.566], [-1.543, 2.714, -10.519], [-3.172, 0.008, -10.518], [-6.291, 1.822, -9.919], [-1.601, 4.527, -9.837], [-7.848, -0.914, -9.836], [-4.73, -0.903, -9.836], [-3.119, 1.811, -9.83], [-6.29, 1.818, -7.956], [-7.858, -0.911, -7.906], [-1.579, 4.536, -7.903], [-4.723, -0.906, -7.904], [-3.14, 1.816, -7.898], [-7.859, 2.719, -7.319], [-6.291, 0.009, -7.314], [-4.723, 2.722, -7.318], [-1.569, 2.722, -7.301], [-3.148, -0.002, -7.301], [-6.292, 0.005, -5.438], [-3.147, -0.0, -5.429], [-4.722, 2.723, -5.44], [0.001, -0.001, -5.441], [-1.573, 2.724, -5.429], [-7.862, -0.908, -4.753], [-4.721, -0.908, -4.753], [-6.292, 1.817, -4.751], [-1.571, 4.541, -4.751], [-3.148, 1.818, -4.752], [-7.864, -0.908, -2.798], [-4.718, -0.908, -2.798], [-6.291, 1.816, -2.798], [-1.573, 4.54, -2.798], [-3.145, 1.816, -2.798], [-6.291, 0.0, -2.226], [-3.145, 0.0, -2.226], [-4.718, 2.724, -2.226], [0.0, 0.0, -2.226], [-1.573, 2.724, -2.226], [-6.291, 0.0, -0.334], [-3.145, 0.0, -0.334], [-4.718, 2.724, -0.334], [0.0, 0.0, -0.334], [-1.573, 2.724, -0.334], [-7.864, -0.908, 0.334], [-4.718, -0.908, 0.334], [-6.291, 1.816, 0.334], [-1.573, 4.54, 0.334], [-3.145, 1.816, 0.334], [-7.864, -0.908, 2.3], [-4.718, -0.908, 2.3], [-6.291, 1.816, 2.3], [-1.573, 4.54, 2.3], [-3.145, 1.816, 2.3], [-6.291, 0.0, 2.872], [-3.145, 0.0, 2.872], [-4.718, 2.724, 2.872], [0.0, 0.0, 2.872], [-1.573, 2.724, 2.872], [-6.293, 0.001, 4.77], [-3.146, 0.001, 4.769], [-4.718, 2.725, 4.77], [-0.002, 0.001, 4.769], [-1.574, 2.726, 4.77], [-7.866, -0.908, 5.425], [-4.719, -0.906, 5.424], [-6.292, 1.818, 5.423], [-1.574, 4.542, 5.426], [-3.145, 1.816, 5.425], [-6.291, 1.818, 7.396], [-4.718, -0.906, 7.396], [-3.143, 1.815, 7.398], [-0.002, 1.815, 7.398], [-1.573, 4.542, 7.403], [-4.716, 2.725, 7.949], [-6.293, 0.001, 7.949], [-1.573, 2.727, 7.956], [-7.862, -2.725, 7.958], [-3.147, -0.0, 7.958], [-4.706, 2.721, 9.851], [-6.306, -0.003, 9.851], [-1.574, 2.731, 9.866], [-7.855, 2.716, 9.874], [-3.156, -0.009, 9.875], [-0.006, 1.815, 10.529], [-3.142, 1.815, 10.53], [-4.742, -0.923, 10.532], [-6.269, 1.801, 10.533], [-1.573, 4.537, 10.552], [-5.553, 1.612, 13.061], [-5.457, -1.109, 13.062], [-0.248, 1.661, 13.078], [-2.896, 1.661, 13.08], [-2.857, 4.35, 13.09], [-0.293, 4.353, 13.091], [-6.818, 3.022, 15.265], [-4.195, 0.295, 15.266], [-6.817, 0.286, 15.11], [-4.196, 3.008, 15.11], [-1.575, 0.281, 15.14], [-1.575, 2.99, 15.3], [-5.509, -1.072, 17.414], [-2.886, 1.64, 17.421], [-0.264, 4.368, 17.424], [-5.505, 1.653, 17.414], [-2.887, 4.362, 17.427], [-0.264, 1.646, 17.423], [-1.576, 0.284, 19.619], [-6.818, 0.302, 19.617], [-4.198, 2.992, 19.617], [-6.819, 3.021, 19.588], [-4.198, 0.273, 19.586], [-1.576, 3.009, 19.592], [-0.259, 1.684, 21.779], [-5.51, 1.642, 21.8], [-2.893, 4.335, 21.777], [-0.262, 4.387, 21.799], [-5.508, -1.079, 21.772], [-2.89, 1.629, 21.798]]}, "structure_relaxed_in_r2scan": {"lattice_angstrom": [[0.0, 5.448, 0.0], [-7.864, -2.724, 0.0], [0.81, -1.075, 38.558]], "species": ["Ga", "Ga", "Ga", "Nb", "Nb", "Nb", "Ga", "Ga", "Ga", "Ga", "Ga", "N", "N", "N", "N", "N", "Ga", "Ga", "Ga", "Ga", "Ga", "N", "N", "N", "N", "N", "Al", "Al", "Al", "Al", "Al", "N", "N", "N", "N", "N", "Ga", "Ga", "Ga", "Ga", "Ga", "N", "N", "N", "N", "N", "Al", "Al", "Al", "Al", "Al", "N", "N", "N", "N", "N", "Ga", "Ga", "Ga", "Ga", "Ga", "N", "N", "N", "N", "N", "Al", "Al", "Al", "Al", "Al", "N", "N", "N", "N", "N", "Ga", "Ga", "Ga", "Ga", "Ga", "N", "N", "N", "N", "N", "Al", "Al", "Al", "Al", "Al", "N", "N", "N", "N", "N", "Ga", "Ga", "Ga", "Ga", "Ga", "Ga", "Ga", "Ga", "Ga", "Ga", "Ga", "Nb", "Nb", "Ga", "Ga", "Ga", "Nb", "Ga", "Ga", "Ga", "Ga", "Ga", "Ga", "Nb", "Nb", "Nb", "Ga", "Ga", "Ga", "Ga", "Ga", "Ga", "Ga", "Ga", "Ga"], "cartesian_positions_angstrom": [[-2.361, 1.379, -14.736], [-5.004, -1.436, -14.351], [-7.573, 1.459, -14.309], [-7.616, -1.256, -14.564], [-4.969, 1.281, -14.562], [-2.354, 4.104, -14.472], [-6.287, -0.027, -12.517], [-0.574, 0.203, -12.431], [-4.164, 2.573, -12.438], [-1.477, 2.654, -12.418], [-3.264, 0.108, -12.42], [-0.048, 5.446, -10.541], [-4.666, 2.736, -10.536], [-6.29, -0.013, -10.56], [-1.533, 2.732, -10.442], [-3.177, 0.001, -10.444], [-6.287, 1.827, -9.961], [-1.59, 4.538, -9.818], [-7.842, -0.916, -9.841], [-4.731, -0.914, -9.847], [-3.119, 1.815, -9.807], [-6.29, 1.818, -7.955], [-7.854, -0.912, -7.887], [-1.575, 4.542, -7.868], [-4.728, -0.911, -7.889], [-3.142, 1.818, -7.864], [-7.853, 2.72, -7.321], [-6.29, 0.01, -7.324], [-4.728, 2.722, -7.321], [-1.566, 2.723, -7.302], [-3.151, -0.003, -7.303], [-6.29, 0.007, -5.431], [-3.147, -0.002, -5.417], [-4.723, 2.723, -5.429], [0.006, -0.002, -5.429], [-1.57, 2.722, -5.417], [-7.859, -0.909, -4.758], [-4.722, -0.909, -4.758], [-6.291, 1.816, -4.753], [-1.57, 4.541, -4.757], [-3.148, 1.816, -4.757], [-7.864, -0.908, -2.798], [-4.718, -0.908, -2.798], [-6.291, 1.816, -2.798], [-1.573, 4.54, -2.798], [-3.145, 1.816, -2.798], [-6.291, 0.0, -2.226], [-3.145, 0.0, -2.226], [-4.718, 2.724, -2.226], [0.0, 0.0, -2.226], [-1.573, 2.724, -2.226], [-6.291, 0.0, -0.334], [-3.145, 0.0, -0.334], [-4.718, 2.724, -0.334], [0.0, 0.0, -0.334], [-1.573, 2.724, -0.334], [-7.864, -0.908, 0.334], [-4.718, -0.908, 0.334], [-6.291, 1.816, 0.334], [-1.573, 4.54, 0.334], [-3.145, 1.816, 0.334], [-7.864, -0.908, 2.3], [-4.718, -0.908, 2.3], [-6.291, 1.816, 2.3], [-1.573, 4.54, 2.3], [-3.145, 1.816, 2.3], [-6.291, 0.0, 2.872], [-3.145, 0.0, 2.872], [-4.718, 2.724, 2.872], [0.0, 0.0, 2.872], [-1.573, 2.724, 2.872], [-6.295, -0.003, 4.76], [-3.148, -0.004, 4.759], [-4.721, 2.721, 4.76], [-0.004, -0.004, 4.759], [-1.575, 2.722, 4.76], [-7.868, -0.913, 5.43], [-4.721, -0.91, 5.428], [-6.295, 1.814, 5.43], [-1.576, 4.538, 5.432], [-3.148, 1.812, 5.428], [-6.297, 1.812, 7.385], [-4.725, -0.912, 7.382], [-3.149, 1.807, 7.381], [-0.008, 1.805, 7.384], [-1.579, 4.535, 7.39], [-4.719, 2.718, 7.96], [-6.302, -0.007, 7.961], [-1.579, 2.717, 7.965], [-7.868, -2.733, 7.977], [-3.155, -0.007, 7.97], [-4.707, 2.712, 9.842], [-6.317, -0.014, 9.842], [-1.579, 2.712, 9.85], [-7.865, 2.701, 9.879], [-3.165, -0.017, 9.867], [-0.014, 1.803, 10.562], [-3.146, 1.804, 10.559], [-4.754, -0.934, 10.552], [-6.269, 1.787, 10.552], [-1.589, 4.513, 10.559], [-5.548, 1.69, 13.026], [-5.408, -1.026, 13.036], [-0.206, 1.66, 13.061], [-2.889, 1.654, 13.058], [-2.812, 4.361, 13.058], [-0.264, 4.368, 13.1], [-6.79, 3.042, 15.288], [-4.162, 0.321, 15.278], [-6.781, 0.314, 15.117], [-4.172, 3.042, 15.105], [-1.547, 0.284, 15.144], [-1.548, 3.005, 15.293], [-5.479, -1.062, 17.439], [-2.861, 1.67, 17.441], [-0.234, 4.392, 17.453], [-5.479, 1.665, 17.453], [-2.859, 4.397, 17.455], [-0.235, 1.663, 17.45], [-1.547, 0.308, 19.658], [-6.796, 0.285, 19.652], [-4.164, 3.042, 19.652], [-6.786, 3.012, 19.641], [-4.175, 0.314, 19.634], [-1.548, 3.032, 19.607], [-0.218, 1.696, 21.819], [-5.483, 1.662, 21.855], [-2.88, 4.36, 21.816], [-0.216, 4.368, 21.827], [-5.483, -1.058, 21.852], [-2.881, 1.684, 21.819]]}}], "notes_on_the_results": {"notes": ["the search could add or remove atoms at the chemical potentials given, as if from a reservoir, and the interface energy includes what that gained; had the two crystals been their only source, with pure elements left over or the alloy's proportions shifted, the same cells would give 1.51 J/m², or less if those elements reacted in turn"]}, "run_times": ["structure search with the learned potential PET-MAD (131 atoms): 393 s on 16 vCPUs (Intel Xeon).", "r²SCAN relaxation in our DFT code (131 atoms): 375 s on 16 vCPUs (AMD EPYC).", "r²SCAN single point in our DFT code (131 atoms): 503 s on 16 vCPUs (AMD EPYC)."]}